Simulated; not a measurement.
{"formula": "Sc2Pd4In3", "space_group": "P-3m1", "property": "plasma frequency and Fermi velocity", "method": {"name": "r²SCAN", "program": "The DFT code and BoltzTraP2 26.3.1", "known_error": "In our tests on 28 metals, its plasma frequencies missed the measured ones by 13% in the median and were mostly too high, most of all in the magnets Fe and FeSn, at 1.7 and 2.6 times the measured."}, "notes": ["BoltzTraP2 interpolated the bands from 161 irreducible k-points. The sums over the Fermi surface are at 300 K, without spin–orbit coupling. The plasma frequency is Drude's, unscreened. All electrons are taken to have one mean free path λ, which isn't calculated. Correlations that make electrons heavier are left out."], "values": {"plasma_frequency_eV": 4.41, "rms_fermi_velocity_1e5_m_per_s": 5.65, "resistivity_times_mean_free_path_1e-16_ohm_m2": 15.3, "lowest_plasma_frequency_eV": 3.46, "highest_plasma_frequency_eV": 4.81, "resistivity_times_mean_free_path_along_best_axis_1e-16_ohm_m2": 13.0, "resistivity_times_mean_free_path_along_worst_axis_1e-16_ohm_m2": 23.6}, "structure": {"cell": {"a": 4.645, "c": 8.716}, "sites": [["Sc", "2d", "1/3", "2/3", 0.2128], ["Pd", "2c", 0, 0, 0.3344], ["Pd", "2d", "1/3", "2/3", 0.8978], ["In", "1a", 0, 0, 0], ["In", "2d", "1/3", "2/3", 0.5814]], "relaxed_in": "r²SCAN", "starting_structure": "a calculated one from the Alexandria database"}, "ground_state": {"method": "r²SCAN", "program": "dft", "energy_above_hull_meV_per_atom": 59, "magnetic_order": "none"}, "notes_on_the_results": {"notes": ["The plasma frequency is 4.81 eV in the ab plane and 3.46 along c, with a root mean square of 4.41. On their own k-mesh, these sums have 0.42 states per eV and atom at the Fermi level.", "The resistivity times λ is 13.0 × 10⁻¹⁶ Ω m² in the ab plane and 23.6 along c, with a harmonic mean of 15.3."]}, "run_times": {"this_property": ["r²SCAN single point with band energies (9 atoms, 375 k-points, bands at 69 k-points): 17 s on 4 vCPUs (AMD EPYC).", "r²SCAN single point with band energies, 2 runs (9 atoms, 375 k-points): 9 s (bands at 161 k-points) and 16 s (bands at 320 k-points) on 16 vCPUs (AMD EPYC).", "BoltzTraP2, band interpolation and Boltzmann transport, 2 runs (9 atoms, 6 bands): 5 s (161 irreducible k-points) and 6 s (69 irreducible k-points) on 4 vCPUs (AMD EPYC).", "Together these used 8.5 vCPU-minutes."]}}